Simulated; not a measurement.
{"formula": "Li6NClF2", "space_group": "C2/m", "property": "relaxed structure and formation energy", "method": {"name": "r²SCAN", "program": "dft", "known_error": "On compounds other than oxides and halides in our tests, it missed measured formation enthalpies by 0.06 eV per atom and volumes by 1.6% on average. Its competing phases and elements may have used any of our builds. Put on one zero, their energies agreed within 0.13 meV per atom in nine of ten, but about one magnetic run in fifty ended in another state."}, "notes": ["A learned potential took the relaxation's first steps, and DFT finished it. No distortion of lower symmetry was looked for, except any that an order of spins or orbitals brings, so the crystal may be unstable against one.", "The hull is built from a list of measured and predicted phases of these elements, in the same method. Most of those were relaxed by a learned potential and then loosely by DFT, which in a few left the potential's cell as it was.", "A label such as Li1 counts that element's sites, in the structure's order.", "The formation energy is relative to bcc Li, N₂ molecules, Cl₂ molecules and F₂ molecules.", "Our list of phases has no other structure of this formula, so none was compared.", "The gap in r²SCAN is typically 20 to 30% too narrow, by our tests."], "structure": {"cell": {"a": 10.295, "b": 5.175, "c": 5.373, "beta": 117.03}, "sites": [["Li", "4i", 0.1271, 0, 0.8283], ["Li", "8j", 0.1197, 0.2374, 0.2883], ["N", "2a", 0, 0, 0], ["Cl", "2d", 0, 0.5, 0.5], ["F", "4i", 0.2345, 0, 0.6311]], "relaxed_in": "r²SCAN", "before_relaxation": {"source": "a calculated one from the Alexandria database", "space_group": "C2/m", "cell": {"a": 10.497, "b": 5.254, "c": 5.414, "beta": 116.75}, "sites": [["Li", "4i", 0.127, 0, 0.8289], ["Li", "8j", 0.1187, 0.2375, 0.2896], ["N", "2a", 0, 0, 0], ["Cl", "2d", 0, 0.5, 0.5], ["F", "4i", 0.2358, 0, 0.6335]]}}, "values": {"formation_energy_eV_per_atom": -1.794, "energy_above_hull_meV_per_atom": 78, "cohesive_energy_eV_per_atom": 3.52, "band_gap_eV": 2.34, "gap_is_direct": true, "least_direct_gap_eV": 2.34, "density_g_per_cm3": 1.68, "volume_Å3_per_atom": 12.75, "magnetic_order": "none", "dimensions_of_bonding": 3, "is_polar": false, "nearest_neighbours_Å": {"Li–F": 1.85, "Li–N": 1.91, "Li–Cl": 2.44}, "neighbours": {"Li1": "1 F at 1.85 Å, 1 N at 1.91 Å (F–Li–N 175°), 4 Li (2 at 2.63 and 2 at 2.79 Å) and 2 Cl at 3.07 Å", "Li2": "1 N at 1.92 Å, 2 F at 1.92 and 2.08 Å and 1 Cl at 2.44 Å [LiNF₂Cl, with angles of 91 to 141°]", "N": "6 Li (2 at 1.91 and 4 at 1.92 Å)", "Cl": "8 Li (4 at 2.44 and 4 at 3.07 Å)", "F": "5 Li (1 at 1.85, 2 at 1.92 and 2 at 2.08 Å)"}, "shortest_distances_of_other_pairs_Å": {"Li–Li": 2.46}, "lowest_mixture_of_other_formulas": [{"formula": "Li4NCl", "space_group": "R-3m", "share_of_atoms": 0.6, "formation_energy_eV_per_atom": -1.006, "structure_is_from": "the Materials Project"}, {"formula": "LiF", "space_group": "Fm-3m", "share_of_atoms": 0.4, "formation_energy_eV_per_atom": -3.171, "structure_is_from": "the Materials Project"}], "energy_above_that_mixture_meV_per_atom": 78}, "notes_on_the_results": {"notes": ["Through its 1 N, 2 Cl and 1 F, Li1 shares edges with 5 Li, and corners with 13 Li (Li–N/F/Cl–Li 93 to 180°). Through its 1 N, 1 Cl and 2 F, Li2 shares edges with 5 Li, and corners with 10 Li (Li–N/F/Cl–Li 93 to 180°).", "No moments survive from a start with parallel spins.", "The band gap is direct, at Γ."]}, "run_times": {"relaxation_and_ground_state": ["The learned potential PET-MAD, first guess at the structure, which DFT may not use (10 atoms): 12 s on 4 vCPUs (AMD EPYC).", "r²SCAN single point, 2 runs (10 atoms): 11 s (72 k-points, spin-polarised) and 23 s (300 k-points) on 4 vCPUs (Intel Xeon).", "r²SCAN relaxation (10 atoms, 72 k-points, 6 steps): 13 s on 4 vCPUs (Intel Xeon).", "r²SCAN single point with band energies, 2 runs (10 atoms, 72 k-points): 5 s (bands at 5 k-points) and 12 s (bands at 141 k-points) on 4 vCPUs (Intel Xeon).", "Together these used 5.1 vCPU-minutes."]}}